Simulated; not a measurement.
{"formula": "SrIn2Se4", "space_group": "Fddd", "property": "point defect", "of": {"defect": "Nd on Sr's site", "site": ["Sr", "8a", 0.125, 0.125, 0.125]}, "method": {"name": "r²SCAN+rVV10 supercell at one k-point, searched from several starting structures in PBEsol, corrected for its size, and set against HSE06's band edges, with the 4f electrons of Nd held in the core, as many as Nd³⁺ has", "program": "VASP 6.6.1, with our DFT code for the band edges and the permittivity, and pydefect 0.10.1 for the correction", "known_error": "This sort of defect wasn't checked systematically, but donors' levels deeper than 0.1 eV were 0.4 eV from measured ones on average, and anion vacancies' 0.6 eV; any level at which the 4f shell of Nd gains or loses an electron is missing, and so is any charge that needs one; formation energies were 0.5 eV off for Schottky and Frenkel pairs, nearly all in halides, and a like calculation of neutral oxygen vacancies was 0.8 eV off."}, "notes": ["Charges from +1 to −1 were calculated, in a supercell of 56 atoms whose images lie 12.9 Å apart. There, at one mean-value k-point, away from Γ, VASP relaxed 14 defect structures with PBEsol, and then, with r²SCAN+rVV10, the best at each charge that the defect held. A relaxation stops, often at its first step in the second functional, once it is predicted to gain under 4 meV more in the first or 8 meV in the second, and that gain is counted. One that runs out of steps may have up to 50 meV left. The size correction (after Kumagai and Oba) uses a static permittivity of 8.7 to 11.7 by axis. Of three sites it is on the one that is lowest at a charge of +1, by 0.01 and 0.03 eV in PBEsol. Its other charges were started only there, and on another site its levels may differ.", "The remaining notes are on the crystal's structure and ground state.", "The gap in r²SCAN+rVV10 is typically 20 to 30% too narrow, by our tests."], "caution": "Some of these results are doubtful; see the notes after them.", "structure": {"origin_choice": 2, "cell": {"a": 13.551, "b": 21.907, "c": 21.977}, "sites": [["Sr", "8a", 0.125, 0.125, 0.125], ["Sr", "8b", 0.125, 0.125, 0.625], ["Sr", "16f", 0.125, 0.3722, 0.125], ["In", "32h", 0.0883, 0.0001, 0.9458], ["In", "32h", 0.1248, 0.2506, 0.4888], ["Se", "32h", 0.0014, 0.0901, 0.4999], ["Se", "32h", 0.0012, 0.3409, 0.2498], ["Se", "32h", 0.0094, 0.0014, 0.1577], ["Se", "32h", 0.0178, 0.2514, 0.5889]], "relaxed_in": "r²SCAN+rVV10", "starting_structure": "a calculated one from the Materials Project"}, "values": {"host_band_gap_eV": 2.55, "stable_charges": [1, 0], "further_charges_may_be_stable": true, "transition_levels": [{"charges": "+1/0", "above_valence_band_eV": null, "below_conduction_band_eV": null}], "formation_energy_with_fermi_level_at_valence_band_top_eV": {"+1": -1.24, "0": null, "-1": 4.14}, "formation_energy_with_fermi_level_in_mid_gap_eV": 0.04, "growth_for_these_energies": {"favours_the_defect": "most", "chemical_potentials_from_elements_at_0_K_eV": {"Nd": -4.5, "Sr": -4.32}, "in_equilibrium_with": ["solid In₂Se₃ (structure by analogy)", "solid InSe from the Materials Project", "solid Nd₃InSe₆ (structure by analogy)"]}, "unpaired_electrons_outside_4f_shells": {"+1": 0, "0": 1}}, "ground_state": {"method": "r²SCAN+rVV10", "program": "our DFT code", "energy_above_hull_meV_per_atom": 0, "magnetic_order": "none"}, "notes_on_the_results": {"notes": ["Aligned by the mean electrostatic potential, HSE06's valence-band top lies 0.26 eV below r²SCAN+rVV10's, and its conduction-band bottom 0.16 eV above r²SCAN+rVV10's, whose gap is 2.13 eV with the supercell's settings. Unless it is said below, a deep level stays put while those edges move, so its depth changes by that edge's shift.", "It isn't known whether the defect can turn negative.", "At a charge of +1, it has 8 Se at 3.11 to 3.20 Å, where Sr had 8 Se at 3.21 to 3.32 Å. At a charge of 0 the defect has the localised electron. 29% of its orbital is on one In, with 30% in all on three Se and 7% on one Nd, up to 5.0 Å away. The In's 4 bonds to Se, of 2.57 to 2.63 Å, lengthen by 0.14 Å.", "The 4f electrons of Nd are held in the core, so any band edge, level or trapping that they would bring is left out. At a charge of −1 the extra electrons spread widely from each of the search's usual starting structures that settled in PBEsol, whose conduction band lies too low. So four distorted starting structures were relaxed again at a k-point where that band lies 0.16 eV higher. None gave a settled structure with those electrons localised in the gap. A DX centre isn't ruled out.", "These further numbers aren't settled. The distortion that traps the electron costs 0.47 eV, so that its light would peak at 2.00 eV.", "At a charge of 0 the electron is loosely trapped. In our tests such ones came out up to 1.1 eV deeper than in HSE06, so that charge's energy and levels aren't settled.", "These numbers aren't settled, and are only for information. With the Fermi level at the valence-band top, the formation energy came out at 1.24 eV at a charge of 0. A localised carrier's energy is from an orbital of the distorted cell without it, and moves with its band edge from r²SCAN to HSE06. Counted from the valence-band top, the runs put the level (+1/0) at 2.47 eV.", "With the Fermi level less than 1.24 eV above the valence-band top its energy is below zero, so it would form until it had pushed the Fermi level back.", "At a charge of −1, where it isn't stable, the last carriers may be the band's own, which only so small a cell holds near the defect. Only the nearest neighbours are listed, so longer bonds may be left out. HSE06 often makes so wide a gap too narrow, by a few tenths of an eV or, in the widest, by over 2 eV, so levels may lie further from one edge or both than is given, and one just inside the true gap may be missed. The edges' error also passes into the formation energies of charged states, and of those with a shallow or localised carrier."]}, "run_times": {"this_property": ["Our DFT code, r²SCAN single point, 2 runs (56 atoms): 53 s (2×2×2 k-mesh) and 74 s (3×3×3 k-mesh) on 4 vCPUs (Intel Xeon 6975P-C).", "Our DFT code, r²SCAN single point with band energies, 3 runs (56 atoms): from 82 s (3×3×3 k-mesh, bands at 4 k-points) to 6.0 min (2×2×2 k-mesh, bands at 12 k-points) on 4 vCPUs, summing to 11 min.", "Our DFT code, HSE06 single point with band energies (56 atoms, 4 k-points, bands at 2 k-points): 10 min on 32 vCPUs (AMD EPYC).", "Our DFT code, r²SCAN DFPT Γ-point phonons, permittivity and Born charges with their ground state (56 atoms, 16 k-points, further k-points of its own for the field's response): 14 min on 16 vCPUs (AMD EPYC).", "pydefect, finite-size charge corrections, 19 runs: 2 s each on 4 vCPUs, summing to 38 s.", "Its runs, timed or not, include those on the perfect crystal, and any on an element, but not those behind its hull of competing phases."]}}